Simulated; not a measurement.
{"series": "Permittivity and gap: perovskite AZrO₃ with 1 Ta for Zr and 1 N for O in 8 formula units, in the lowest arrangement found, stress-free", "what_changes": "A", "about": "These values are gathered from the members' own records, and the series may have further members that aren't given here. A pair of members is compared in the methods that have both. The methods disagree on it if two put it in opposite orders, each by more than any stated margin, and it's otherwise too close to tell if one is within that margin. Signs are counted likewise. A percentage is null where the mean size is within the margin. Agreement between methods doesn't show that they're right.", "quantities": [{"quantity": "1000 over the mean static permittivity", "methods_and_checks": ["DFT in VASP at 0 K, in small ordered cells, from structures that the learned potential PET-MAD proposed. Each functional has its own relaxations. A ferroelectric cell's permittivity is that of one frozen domain. So a dopant or strain that makes it more polar can lower it here, and yet raise it at room temperature, by bringing the Curie point nearer. No such permittivity has a check against measurements. Of the checks against measurements that bear on such cells, r²SCAN+rVV10 passed 2 and missed 1, as the members' records say. It missed the check of changes with doping and alloying. A doped cell is one arrangement in one shape of cell, either of which can decide the sign of a change."], "members": [{"member": "Ba", "note": "By formal charges, its ions' shifts give a polarisation in µC/cm² of 4 in r²SCAN+rVV10, 4 in PBEsol and 3.6 in the LDA. Its own record lists a doubt.", "r²SCAN+rVV10": 18.8, "PBEsol": 16.3, "LDA": 18.9}, {"member": "Sr", "note": "By formal charges, its ions' shifts give a polarisation in µC/cm² of 3.8 in r²SCAN+rVV10, 3.7 in PBEsol and 3.4 in the LDA. Its own record lists a doubt.", "r²SCAN+rVV10": 26.7, "PBEsol": 24.1, "LDA": 27.6}], "agreement": {"margin": 0.4, "all methods": {"on_each_member's_sign": {"agree": 2, "disagree": 0}, "on_each_pair's_order": {"agree": 1, "disagree": 0}}, "PBEsol against r²SCAN+rVV10": {"on_each_member's_sign": {"agree": 2, "disagree": 0}, "on_each_pair's_order": {"agree": 1, "disagree": 0}, "mean_difference": -2.55, "mean_absolute_difference_as_percent_of_the_mean_size": 11.2, "mean_absolute_difference_in_changes_between_members_as_percent_of_their_mean_size": 1.3}, "LDA against r²SCAN+rVV10": {"on_each_member's_sign": {"agree": 2, "disagree": 0}, "on_each_pair's_order": {"agree": 1, "disagree": 0}, "mean_difference": 0.5, "mean_absolute_difference_as_percent_of_the_mean_size": 2.2, "mean_absolute_difference_in_changes_between_members_as_percent_of_their_mean_size": 10.1}}}, {"quantity": "the permittivity between fields of ±1 MV/cm along the most polarisable axis", "methods_and_checks": ["DFT in VASP at 0 K, in small ordered cells, from structures that the learned potential PET-MAD proposed. Each functional has its own relaxations. For such cells it has no check against measurements. A doped cell is one arrangement in one shape of cell, either of which can decide the sign of a change."], "members": [{"member": "Ba", "note": "Its own record lists a doubt.", "r²SCAN+rVV10": 54.1, "PBEsol": 63.9, "LDA": 54.3}, {"member": "Sr", "note": "Its own record lists a doubt.", "r²SCAN+rVV10": 38.2, "PBEsol": 43.3, "LDA": 38.1}], "agreement": {"margin": 1.6, "all methods": {"on_each_member's_sign": {"agree": 2, "disagree": 0}, "on_each_pair's_order": {"agree": 1, "disagree": 0}}, "PBEsol against r²SCAN+rVV10": {"on_each_member's_sign": {"agree": 2, "disagree": 0}, "on_each_pair's_order": {"agree": 1, "disagree": 0}, "mean_difference": 7.45, "mean_absolute_difference_as_percent_of_the_mean_size": 16.1, "mean_absolute_difference_in_changes_between_members_as_percent_of_their_mean_size": 29.6}, "LDA against r²SCAN+rVV10": {"on_each_member's_sign": {"agree": 2, "disagree": 0}, "on_each_pair's_order": {"agree": 1, "disagree": 0}, "mean_difference": 0.05, "mean_absolute_difference_as_percent_of_the_mean_size": 0.3, "mean_absolute_difference_in_changes_between_members_as_percent_of_their_mean_size": 1.9}}}, {"quantity": "the gap, in eV", "methods_and_checks": ["DFT in VASP at 0 K, in small ordered cells, from structures that the learned potential PET-MAD proposed. Each functional has its own relaxations, but for the hybrids and any G₀W₀, which are on the r²SCAN+rVV10 structures. Of the checks against measurements that bear on such cells, HSE06 passed 1 and missed none, as the members' records say. A doped cell is one arrangement in one shape of cell, either of which can decide the sign of a change."], "members": [{"member": "Ba", "note": "Its own record lists a doubt.", "r²SCAN+rVV10": 2.93, "PBEsol": 2.46, "LDA": 2.39, "HSE06": 3.82, "dielectric-dependent hybrid": 4.11}, {"member": "Sr", "note": "Its own record lists a doubt.", "r²SCAN+rVV10": 3.31, "PBEsol": 2.78, "LDA": 2.72, "HSE06": 4.32, "dielectric-dependent hybrid": 4.69}], "agreement": {"margin": 0.02, "all methods": {"on_each_member's_sign": {"agree": 2, "disagree": 0}, "on_each_pair's_order": {"agree": 1, "disagree": 0}}, "PBEsol against r²SCAN+rVV10": {"on_each_member's_sign": {"agree": 2, "disagree": 0}, "on_each_pair's_order": {"agree": 1, "disagree": 0}, "mean_difference": -0.5, "mean_absolute_difference_as_percent_of_the_mean_size": 16.0, "mean_absolute_difference_in_changes_between_members_as_percent_of_their_mean_size": 15.8}, "LDA against r²SCAN+rVV10": {"on_each_member's_sign": {"agree": 2, "disagree": 0}, "on_each_pair's_order": {"agree": 1, "disagree": 0}, "mean_difference": -0.565, "mean_absolute_difference_as_percent_of_the_mean_size": 18.1, "mean_absolute_difference_in_changes_between_members_as_percent_of_their_mean_size": 13.2}, "HSE06 against r²SCAN+rVV10": {"on_each_member's_sign": {"agree": 2, "disagree": 0}, "on_each_pair's_order": {"agree": 1, "disagree": 0}, "mean_difference": 0.95, "mean_absolute_difference_as_percent_of_the_mean_size": 30.4, "mean_absolute_difference_in_changes_between_members_as_percent_of_their_mean_size": 31.6}, "dielectric-dependent hybrid against r²SCAN+rVV10": {"on_each_member's_sign": {"agree": 2, "disagree": 0}, "on_each_pair's_order": {"agree": 1, "disagree": 0}, "mean_difference": 1.28, "mean_absolute_difference_as_percent_of_the_mean_size": 41.0, "mean_absolute_difference_in_changes_between_members_as_percent_of_their_mean_size": 52.6}}}]}